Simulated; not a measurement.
{"formula": "CsLiBeI4", "space_group": "P2_1/m", "property": "relaxed structure and formation energy", "method": {"name": "r²SCAN+rVV10", "program": "our DFT code"}, "notes": ["The values with spin–orbit coupling rest on a further run, with no atom moved. All the others leave it out. In our tests on six compounds, our DFT code and VASP differed by 0.01 eV per atom on average in the coupling's effect on the formation energy.", "The hull is built from a list of measured and predicted phases of these elements, in the same method. Most of those were relaxed by a learned potential and then loosely by DFT, which in a few left the potential's cell as it was.", "A label such as I1 counts that element's sites, in the structure's order.", "The formation energy is relative to bcc Cs, bcc Li, hcp Be and solid I₂.", "Our list of phases has no other structure of this formula, so none was compared.", "The gap of a halide in r²SCAN+rVV10 is typically 25 to 35% too narrow, by our tests.", "With spin–orbit coupling a gap in r²SCAN+rVV10 is usually too narrow, so it needn't be nearer the real one than the gap without."], "values": {"formation_energy_eV_per_atom": -1.187, "energy_above_hull_meV_per_atom": 22, "cohesive_energy_eV_per_atom": 2.92, "band_gap_eV": 4.26, "gap_is_direct": false, "least_direct_gap_eV": 4.28, "density_g_per_cm3": 4.2, "volume_Å3_per_atom": 37.1, "magnetic_order": "none", "formation_energy_with_spin_orbit_eV_per_atom": -1.17, "band_gap_with_spin_orbit_eV": 4.13, "least_direct_gap_with_spin_orbit_eV": 4.15, "dimensions_of_bonding": 3, "is_polar": false, "nearest_neighbours_Å": {"Be–I": 2.39, "Li–I": 2.71, "Cs–I": 3.77}, "neighbours": {"Cs": "11 I at 3.77 to 4.46 Å and 1 Be at 4.20 Å", "Li": "4 I (1 at 2.71, 2 at 2.78 and 1 at 2.86 Å) [LiI₄, with angles of 89, 90, 101 and 133°]", "Be": "4 I (1 at 2.39, 2 at 2.42 and 1 at 2.48 Å) [BeI₄ tetrahedron]", "I1": "1 Be at 2.48 Å, 1 Li at 2.86 Å and 4 Cs (1 at 3.87, 1 at 3.89 and 2 at 4.06 Å)", "I2": "1 Be at 2.39 Å, 1 Li at 2.71 Å and 1 Cs at 3.77 Å", "I3": "1 Be at 2.42 Å, 1 Li at 2.78 Å and 3 Cs (1 at 4.09, 1 at 4.14 and 1 at 4.46 Å)"}, "shortest_distances_of_other_pairs_Å": {"Li–Be": 3.24}, "lowest_mixture_of_other_formulas": [{"formula": "CsBeI3", "space_group": "C2/m", "share_of_atoms": 0.714, "formation_energy_eV_per_atom": -1.146, "structure_is_by_analogy": true}, {"formula": "LiI", "space_group": "Fm-3m", "share_of_atoms": 0.286, "formation_energy_eV_per_atom": -1.365, "structure_is_from": "the Materials Project"}], "energy_above_that_mixture_meV_per_atom": 22}, "structure": {"cell": {"a": 6.593, "b": 8.118, "c": 10.31, "beta": 109.74}, "sites": [["Cs", "2e", 0.1991, 0.25, 0.4034], ["Li", "2e", 0.1945, 0.25, 0.8505], ["Be", "2e", 0.6558, 0.25, 0.8032], ["I", "2e", 0.8092, 0.25, 0.6146], ["I", "2e", 0.9508, 0.25, 1.0162], ["I", "4f", 0.4328, 0.0066, 0.7773]], "relaxed_in": "r²SCAN+rVV10", "before_relaxation": {"source": "a calculated one from the Alexandria database", "space_group": "P2_1/m", "cell": {"a": 6.775, "b": 8.786, "c": 10.49, "beta": 107.08}, "sites": [["Cs", "2e", 0.2208, 0.25, 0.3909], ["Li", "2e", 0.1818, 0.25, 0.8239], ["Be", "2e", 0.6616, 0.25, 0.7932], ["I", "2e", 0.8154, 0.25, 0.605], ["I", "2e", 0.9456, 0.25, 0.995], ["I", "4f", 0.4421, 0.0268, 0.7722]]}}, "notes_on_the_results": {"notes": ["DFT reaches this structure both by itself and after a learned potential has taken the relaxation's first steps. No distortion of lower symmetry was looked for, except any that an order of spins or orbitals brings, so the crystal may be unstable against one.", "Through its 4 I, Li shares edges with 2 Be. Through its 4 I, Be shares edges with 2 Li. That count leaves out Cs.", "No moments survive from a start with parallel spins.", "The band gap is indirect, from Γ to a point near k = (0.42, 0, 0.04). The least direct gap lies at Γ. Here k is in the reciprocal axes of the conventional cell."], "on_the_method": {"known_error": "On compounds with a large volume per atom in our tests, it missed measured formation enthalpies by 0.06 eV per atom and volumes by 1.7% on average. Its competing phases and elements may have used any of our builds. Put on one zero, their energies agreed within 0.13 meV per atom in nine of ten, but about one magnetic run in fifty ended in another state."}}, "run_times": {"relaxation_and_ground_state": ["The learned potential PET-MAD, first guess at the structure, which DFT may not use (14 atoms): 14 s on 4 vCPUs (Intel Xeon).", "Our DFT code, r²SCAN+rVV10 single point, 2 runs (14 atoms, spin-polarised): 7 s (24 k-points) and 10 s (20 k-points) on 16 vCPUs (Intel Xeon).", "Our DFT code, r²SCAN+rVV10 single point (14 atoms, 12 k-points): 6 s on 4 vCPUs (AMD EPYC).", "Our DFT code, r²SCAN+rVV10 relaxation, 4 runs (14 atoms): from 7 s (12 k-points, 2 steps) to 12 s (72 k-points, 2 steps) on 16 vCPUs (Intel Xeon), summing to 42 s.", "Our DFT code, r²SCAN+rVV10 single point with band energies, 3 runs (14 atoms, 24 k-points): from 4 s (bands at 14 k-points) to 18 s (bands at 87 k-points) on 16 vCPUs, summing to 33 s.", "Our DFT code, r²SCAN+rVV10+SOC single point with band energies, 2 runs (14 atoms, 12 k-points): 12 s (bands at 12 k-points) and 26 s (with a search for the band edges over many further k-points) on 16 vCPUs.", "Together these used 36 vCPU-minutes."]}}